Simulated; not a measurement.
{"formula": "Ga3BN4", "space_group": "Cm", "property": "effective masses", "method": {"name": "r²SCAN without spin–orbit coupling or phonons, as the bare bands' conductivity masses, averaged over each edge's carriers at 300 K", "program": "The DFT code and BoltzTraP2 26.3.1", "known_error": "In our tests against HSE06 with spin–orbit coupling, r²SCAN's mean masses were 8% off for the electrons of 12 semiconductors and 13% off for the holes of nine, which were mostly too light."}, "notes": ["A carrier's mass is the harmonic mean over directions.", "The distance to the next band is the least at one k-point, among the states within 0.1 eV of the edge.", "The remaining notes are on the crystal's structure and ground state.", "The gap in r²SCAN is typically 20 to 30% too narrow, by our tests."], "caution": "The crystal's structure or ground state is in some doubt; see the notes after the results.", "structure": {"cell": {"a": 11.122, "b": 3.045, "c": 5.264, "beta": 117}, "sites": [["Ga", "2a", 0, 0, 0], ["Ga", "2a", 0.2404, 0, 0.5795], ["Ga", "2a", 0.4822, 0, 0.4809], ["B", "2a", 0.7351, 0, 0.0501], ["N", "2a", 0.0517, 0, 0.3894], ["N", "2a", 0.2871, 0, 0.256], ["N", "2a", 0.5748, 0, 0.8993], ["N", "2a", 0.8011, 0, 0.8373]], "relaxed_in": "r²SCAN", "starting_structure": "an ordered model of a disordered alloy, made by putting other elements into a structure from the Materials Project or the Crystallography Open Database and relaxing it with the learned potential PET-OMat"}, "values": {"electron_mass_mₑ": 0.28, "electron_masses_by_direction_mₑ": {"along b": 0.27, "at 15° from the normal to the ab plane": 0.27, "at 15° from a": 0.31}, "electron_density_of_states_mass_mₑ": 0.28, "effective_density_of_conduction_states_at_300_K_per_cm3": 3.6e+18, "conduction_bottom_at": "Γ", "distance_to_the_next_conduction_band_eV": 1.43, "hole_mass_mₑ": 0.79, "hole_masses_by_direction_mₑ": {"along b": 0.35, "at 27° from the normal to the bc plane": 2.0, "at 27° from c": 2.3}, "hole_density_of_states_mass_mₑ": 1.1, "effective_density_of_valence_states_at_300_K_per_cm3": 3e+19, "valence_top_at": "Γ", "distance_to_the_next_valence_band_eV": 0.13}, "ground_state": {"method": "r²SCAN", "program": "dft", "energy_above_hull_meV_per_atom": 271, "magnetic_order": "none"}, "notes_on_the_results": {"notes": ["The remaining notes are on the crystal's structure and ground state.", "Another structure of this formula, one from the Materials Project in space group P-43m, lies 45 meV per atom below the crystal."]}, "run_times": {"this_property": ["r²SCAN single point with band energies, 5 runs (8 atoms, 135 k-points): from 8 s (bands at 230 k-points) to 18 s (bands at 320 k-points) on 4 vCPUs, summing to 60 s.", "BoltzTraP2, band interpolation and Boltzmann transport (8 atoms, 4 bands, 644 irreducible k-points): 9 s on 4 vCPUs (AMD EPYC).", "Together these used 4.6 vCPU-minutes."]}}